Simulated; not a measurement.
{"formula": "Ag2AsOF5", "space_group": "Imm2", "property": "infrared spectrum", "method": {"name": "r²SCAN, from the harmonic vibrations at Γ and the Born charges", "program": "our DFT code", "known_error": "In our tests of r²SCAN on 200 measured infrared and Raman lines of 41 crystals, half of the frequencies were within 1.6% and nine in ten within 7%, soft ones worst, but no intensity was compared with a measurement."}, "notes": ["By symmetry, the optical modes are 3A2, seen in Raman spectra alone; and 8A1 + 6B1 + 7B2, seen in both Raman and infrared spectra.", "Only a few kinds of bond are examined in naming a mode's motion, so it may also stretch others.", "The lines are at their harmonic, transverse frequencies, and a negative one is imaginary. Stability away from Γ wasn't calculated. Intensities are areas, averaged over directions and for a mole of the formula as it's written. A relative one has the largest as 100, and is null where symmetry forbids the line. Brackets give the direction of the field that is absorbed. Only the main shares of the kinetic energy are given.", "The remaining notes are on the crystal's structure and ground state.", "r²SCAN puts Cu's and Ag's filled d levels too high, so such a compound's gap is typically 1 to 2 eV too narrow, and can close."], "caution": "Some of these results are doubtful; see the notes after them.", "structure": {"cell": {"a": 6.196, "b": 7.875, "c": 6.275}, "sites": [["Ag", "4d", 0, 0.2426, 0], ["As", "2a", 0, 0, 0.4384], ["O", "2a", 0, 0, 0.1694], ["F", "2a", 0, 0, 0.7221], ["F", "4c", 0.2908, 0, 0.4627], ["F", "4d", 0, 0.224, 0.4628]], "relaxed_in": "r²SCAN", "starting_structure": "a calculated one, made by putting other elements into a structure from the Materials Project or the Crystallography Open Database and relaxing it with the learned potential PET-OMat"}, "values": {"infrared_active_lines": 21, "strongest_line_cm-1": null, "as_calculated_for_the_unstable_structure": {"strongest_line_cm-1": 515, "its_intensity_km_per_mol": 441, "total_intensity_km_per_mol": 2048, "highest_polar_longitudinal_frequency_cm-1": 841, "lines": [{"frequency_cm-1": -53, "symmetry": "B1 (∥ a)", "relative_intensity": 0, "raman_active": true, "kinetic_energy": "F 80%, O 20%", "motion": "turns AsOF₅ groups"}, {"frequency_cm-1": -23, "symmetry": "A2", "relative_intensity": null, "raman_active": true, "kinetic_energy": "Ag 88%"}, {"frequency_cm-1": 38, "symmetry": "B2 (∥ b)", "relative_intensity": 0, "raman_active": true, "kinetic_energy": "Ag 93%"}, {"frequency_cm-1": 40, "symmetry": "B1 (∥ a)", "relative_intensity": 19, "raman_active": true, "kinetic_energy": "Ag 45%, F 30%"}, {"frequency_cm-1": 70, "symmetry": "A1 (∥ c)", "relative_intensity": 12, "raman_active": true, "kinetic_energy": "Ag 58%, F 26%"}, {"frequency_cm-1": 88, "symmetry": "B2 (∥ b)", "relative_intensity": 2, "raman_active": true, "kinetic_energy": "F 80%", "motion": "turns AsOF₅ groups"}, {"frequency_cm-1": 93, "symmetry": "A2", "relative_intensity": null, "raman_active": true, "kinetic_energy": "F 88%", "motion": "turns AsOF₅ groups"}, {"frequency_cm-1": 162, "symmetry": "A1 (∥ c)", "relative_intensity": 6, "raman_active": true, "kinetic_energy": "Ag 87%"}, {"frequency_cm-1": 189, "symmetry": "B2 (∥ b)", "relative_intensity": 8, "raman_active": true, "kinetic_energy": "Ag 37%, F 34%, As 28%"}, {"frequency_cm-1": 208, "symmetry": "B1 (∥ a)", "relative_intensity": 0, "raman_active": true, "kinetic_energy": "F 79%, O 21%", "motion": "bends AsOF₅ groups"}, {"frequency_cm-1": 243, "symmetry": "A1 (∥ c)", "relative_intensity": 0, "raman_active": true, "kinetic_energy": "F 100%", "motion": "bends AsOF₅ groups"}, {"frequency_cm-1": 309, "symmetry": "B2 (∥ b)", "relative_intensity": 3, "raman_active": true, "kinetic_energy": "F 94%", "motion": "bends AsOF₅ groups"}, {"frequency_cm-1": 337, "symmetry": "A2", "relative_intensity": null, "raman_active": true, "kinetic_energy": "F 100%", "motion": "bends AsOF₅ groups"}, {"frequency_cm-1": 351, "symmetry": "B1 (∥ a)", "relative_intensity": 1, "raman_active": true, "kinetic_energy": "F 68%, O 31%", "motion": "bends AsOF₅ groups"}, {"frequency_cm-1": 368, "symmetry": "B1 (∥ a)", "relative_intensity": 45, "raman_active": true, "kinetic_energy": "F 43%, As 43%", "motion": "bends AsOF₅ groups"}, {"frequency_cm-1": 379, "symmetry": "A1 (∥ c)", "relative_intensity": 36, "raman_active": true, "kinetic_energy": "F 52%, As 42%", "motion": "bends AsOF₅ groups"}, {"frequency_cm-1": 395, "symmetry": "B2 (∥ b)", "relative_intensity": 17, "raman_active": true, "kinetic_energy": "F 87%", "motion": "bends AsOF₅ groups"}, {"frequency_cm-1": 510, "symmetry": "A1 (∥ c)", "relative_intensity": 0, "raman_active": true, "kinetic_energy": "F 98%", "motion": "stretches As–F antisymmetrically"}, {"frequency_cm-1": 515, "symmetry": "B1 (∥ a)", "relative_intensity": 100, "raman_active": true, "kinetic_energy": "F 76%, As 23%", "motion": "stretches As–F antisymmetrically"}, {"frequency_cm-1": 517, "symmetry": "B2 (∥ b)", "relative_intensity": 42, "raman_active": true, "kinetic_energy": "O 84%", "motion": "bends AsOF₅ groups"}, {"frequency_cm-1": 517, "symmetry": "A1 (∥ c)", "relative_intensity": 2, "raman_active": true, "kinetic_energy": "F 98%", "motion": "stretches As–F antisymmetrically"}, {"frequency_cm-1": 612, "symmetry": "A1 (∥ c)", "relative_intensity": 45, "raman_active": true, "kinetic_energy": "F 90%", "motion": "stretches As–F"}, {"frequency_cm-1": 615, "symmetry": "B2 (∥ b)", "relative_intensity": 56, "raman_active": true, "kinetic_energy": "F 71%, As 28%", "motion": "stretches As–F antisymmetrically"}, {"frequency_cm-1": 812, "symmetry": "A1 (∥ c)", "relative_intensity": 69, "raman_active": true, "kinetic_energy": "O 86%", "motion": "stretches As–O"}]}}, "ground_state": {"method": "r²SCAN", "program": "our DFT code", "energy_above_hull_meV_per_atom": 66, "magnetic_order": "none"}, "repeats": [{"of": "the infrared spectrum", "report": ["Where the record gives no value, any figure that this repeat has for it isn't a value either.", "The force constants were calculated again, by displacements in VASP with r²SCAN, on the first calculation's structure, with no atom relaxed again. The highest mode lies at 798 cm⁻¹. The lowest lies at 60i."]}], "notes_on_the_results": {"notes": ["No line or strength counts as a value, since the structure is unstable.", "The Born charges, as means over directions and each element's atoms, are 1.26 for Ag, 4.01 for As, −1.30 for O and −1.05 for F. A line's dipole needn't follow from the mean Born charges, since their principal values run from 1.06 to 1.62 for Ag, from −1.77 to −0.86 for O and from −1.82 to −0.59 for F.", "An imaginary frequency means that in r²SCAN the crystal would distort along that vibration. Moving the atoms along the vibration at 53i cm⁻¹ would lower the space group to Cm."]}, "run_times": {"this_property": ["Our DFT code, r²SCAN DFPT Γ-point phonons, permittivity and Born charges with their ground state (9 atoms, 108 k-points, further k-points of its own for the field's response): 21 s on 16 vCPUs (AMD EPYC)."]}}